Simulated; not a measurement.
{"formula": "SrMg3Cu", "space_group": "Pm-3m", "property": "relaxed structure and formation energy", "method": {"name": "r²SCAN", "program": "dft", "known_error": "On alloys and other crystals with few anions or none in our tests, it missed measured formation enthalpies by 0.05 eV per atom and volumes by 1.5% on average. Its competing phases and elements may have used any of our builds. Put on one zero, their energies agreed within 0.13 meV per atom in nine of ten, but about one magnetic run in fifty ended in another state."}, "notes": ["A learned potential took the relaxation's first steps, and DFT finished it. No distortion of lower symmetry was looked for, except any that an order of spins or orbitals brings, so the crystal may be unstable against one.", "The hull is built from a list of measured and predicted phases of these elements, in the same method. Most of those were relaxed by a learned potential and then loosely by DFT, which in a few left the potential's cell as it was.", "In our tests the cohesive energies of 22 transition metals missed by 0.4 eV per atom on average, and a compound carries its elements' errors in proportion.", "The states at the Fermi level are averaged over about 0.1 eV.", "The formation energy is relative to fcc Sr (ferromagnetic in r²SCAN, unlike the real metal; the moments lower that metal by about 8 meV per Sr atom), hcp Mg and fcc Cu.", "Our list of phases has no other structure of this formula, so none was compared.", "r²SCAN can give a metal moments that are too large, or that the real one lacks, and can choose the wrong order."], "values": {"formation_energy_eV_per_atom": -0.012, "energy_above_hull_meV_per_atom": 99, "cohesive_energy_eV_per_atom": 2.18, "band_gap_eV": 0.0, "states_at_fermi_level_per_eV_per_atom": 0.46, "unenhanced_sommerfeld_coefficient_mJ_per_K2_per_mol_of_atoms": 1.07, "density_g_per_cm3": 2.89, "volume_Å3_per_atom": 25.75, "magnetic_order": "ferromagnetic", "kind_of_order_is_decided_in_this_method": true, "net_moment_μB_per_formula_unit": 0.67, "dimensions_of_bonding": 3, "is_polar": false, "nearest_neighbours_Å": {"Mg–Cu": 2.52, "Sr–Mg": 3.57}, "neighbours": {"Sr": "12 Mg at 3.57 Å [cuboctahedron]", "Mg": "2 Cu at 2.52 Å (180° apart), 4 Sr at 3.57 Å and 8 Mg at 3.57 Å", "Cu": "6 Mg at 2.52 Å [octahedron]"}, "lowest_mixture_of_other_formulas": [{"formula": "SrMg2", "space_group": "P6_3/mmc", "share_of_atoms": 0.6, "formation_energy_eV_per_atom": -0.111, "structure_is_from": "the Materials Project"}, {"formula": "MgCu2", "space_group": "Fd-3m", "share_of_atoms": 0.2, "formation_energy_eV_per_atom": -0.126, "structure_is_from": "the Materials Project"}, {"formula": "Mg2Cu", "space_group": "Fddd", "share_of_atoms": 0.2, "formation_energy_eV_per_atom": -0.095, "structure_is_from": "the Materials Project"}], "energy_above_that_mixture_meV_per_atom": 99}, "structure": {"cell": {"a": 5.05}, "sites": [["Sr", "1a", 0, 0, 0], ["Mg", "3c", 0, 0.5, 0.5], ["Cu", "1b", 0.5, 0.5, 0.5]], "relaxed_in": "r²SCAN", "before_relaxation": {"source": "a calculated one from the Alexandria database", "space_group": "Pm-3m", "cell": {"a": 5.079}, "sites": [["Sr", "1a", 0, 0, 0], ["Mg", "3c", 0, 0.5, 0.5], ["Cu", "1b", 0.5, 0.5, 0.5]]}}, "run_times": {"relaxation_and_ground_state": ["The learned potential PET-MAD, first guess at the structure, which DFT may not use (5 atoms): 11 s on 4 vCPUs (AMD EPYC).", "r²SCAN single point, 9 runs: from 7 s (5 atoms, 5×5×5 k-mesh, spin-polarised) to 35 s (10 atoms, 128 k-points, spin-polarised, light settings) on 4 vCPUs (Intel Xeon), summing to 2.5 min.", "r²SCAN single point (20 atoms, 64 k-points, spin-polarised, light settings): 11 s on 16 vCPUs (AMD EPYC).", "r²SCAN relaxation (5 atoms, 500 k-points, spin-polarised, 4 steps): 30 s on 4 vCPUs (Intel Xeon).", "r²SCAN single point with band energies (5 atoms, 686 k-points, bands at 78 k-points, spin-polarised): 63 s on 4 vCPUs (Intel Xeon).", "Together these used 20 vCPU-minutes."]}}